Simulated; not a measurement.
{"material": "amorphous In₀.₈La₀.₂O₁.₅ on 4H-SiC", "family": "amorphous insulators on GaN and silicon carbide", "design": {"channel": "4H-SiC", "host": "In", "guest": "La", "share": 0.2, "nitrogen": 0}, "what": "one cell of amorphous In₀.₈La₀.₂O₁.₅", "formula": "In35La9O66", "method": "Quenched from the melt with the learned potential PET-MAD, which also gave the vibrations, and relaxed with its cell in r²SCAN (our DFT code). The gap with vibrations is from one snapshot, so its difference from the gap at rest is noisy. A gap is at Γ. It passes over one filled level for every 20 anions, and up to as many empty ones that are spread over fewer than ten atoms. The optical permittivity is from r²SCAN in VASP.", "check_against_measurements": {"summary": "Barriers for holes were compared with 18 photoemission values from three groups, mostly of simple oxides on GaN. A change of insulator within one group's values was 0.63 eV off, against 1.03 eV for predicting no change, but among the metal oxides alone it was hardly better than predicting no change. Barriers for electrons failed the same check (1.6 eV off, no better than no change), and oxynitrides, the interface's own dipole and the other properties are unchecked.", "properties": {"barrier for holes": {"bar": "missed, with an error in a change of 0.63 eV, where 0.5 was allowed and predicting no change gives 1.03", "least_change_taken_as_resolved": "0.65 eV"}}, "failed": {"barrier for electrons": "an error in a change of 1.63 eV, against a bar of 0.50 and 1.60 for predicting no change"}}, "known_limit": "Against 12 measured cases on GaN and SiC, ten of this method's conduction edges were within about 0.8 eV, as often high as low. MgO's was about 3 eV too low, and that of an oxide of Al and Ti 1.5 eV too high. So a change in the barrier for electrons between insulators was no better than predicting none.", "caveats": ["By our own rule, a cell is partly crystallised if its cations' strongest Bragg peak is over half a perfect crystal's. Glassy ones have 0.15 to 0.4 of it, and some lie between.", "The hybrid's gaps of these glasses can miss those of real films by about 2 eV either way. Silica's is 9.9 eV against a measured 8.9 (Afanas'ev and Stesmans, 2000), and MgO's barriers on GaN are 2.3 eV for holes and 0.1 for electrons, against a measured 1.2 and 2.8 (Supardan and colleagues, 2019)."], "quench_ps": 13.8, "partly_crystallised": false, "density_g_cm3": 6.347, "optical_permittivity_zz": 4.224, "gap_ev": {"r2scan": 1.821, "hse06": 2.721, "dielectric_dependent_pbe0": 3.33, "dielectric_dependent_pbe0_with_vibrations": 3.214}, "cations": {"In": {"anions_around": 5.343, "median_bond_angstrom": 2.156}, "La": {"anions_around": 6.778, "median_bond_angstrom": 2.468}}, "largest_force_left_ev_angstrom": 0.024, "structure_from_learned_potential": {"lattice_angstrom": [[11.93, 0.0, 0.0], [0.0, 11.93, 0.0], [0.0, 0.0, 11.93]], "sites_fractional": [["In", 0.3085, 0.4487, 0.6804], ["O", 0.0913, 0.268, 0.0327], ["O", 0.924, 0.5778, 0.1763], ["In", 0.9245, 0.9525, 0.2332], ["O", 0.2854, 0.6544, 0.3411], ["O", 0.7504, 0.964, 0.146], ["O", 0.7155, 0.7075, 0.1229], ["In", 0.93, 0.6958, 0.3], ["O", 0.9062, 0.7592, 0.6038], ["O", 0.6068, 0.0642, 0.6597], ["O", 0.4549, 0.0605, 0.4844], ["O", 0.3103, 0.8605, 0.4449], ["O", 0.8292, 0.839, 0.3367], ["O", 0.0339, 0.6367, 0.4302], ["La", 0.1988, 0.6798, 0.5409], ["In", 0.6744, 0.8334, 0.2381], ["La", 0.1046, 0.3835, 0.4346], ["O", 0.4206, 0.8633, 0.2356], ["In", 0.5889, 0.5904, 0.1519], ["In", 0.0693, 0.8579, 0.0165], ["O", 0.9125, 0.0838, 0.8027], ["In", 0.2519, 0.2671, 0.9361], ["In", 0.6259, 0.9893, 0.5043], ["O", 0.0306, 0.9515, 0.3941], ["La", 0.5498, 0.9406, 0.8296], ["O", 0.3029, 0.8038, 0.6649], ["O", 0.44, 0.6628, 0.0867], ["O", 0.7355, 0.5922, 0.624], ["O", 0.4448, 0.5282, 0.7613], ["In", 0.068, 0.4986, 0.8039], ["In", 0.181, 0.2007, 0.6713], ["O", 0.179, 0.3593, 0.7618], ["O", 0.8684, 0.114, 0.2789], ["O", 0.2101, 0.4094, 0.2577], ["In", 0.6417, 0.6524, 0.4835], ["In", 0.487, 0.1517, 0.016], ["O", 0.7737, 0.2497, 0.6383], ["In", 0.4247, 0.0222, 0.3084], ["O", 0.0015, 0.0145, 0.0885], ["O", 0.9033, 0.3575, 0.1552], ["O", 0.9593, 0.4841, 0.6595], ["In", 0.4325, 0.6973, 0.7195], ["In", 0.8297, 0.4596, 0.2789], ["O", 0.6696, 0.8228, 0.5394], ["O", 0.774, 0.5435, 0.9221], ["In", 0.7485, 0.7643, 0.6919], ["In", 0.8261, 0.3921, 0.7253], ["In", 0.2552, 0.226, 0.2378], ["In", 0.9996, 0.2039, 0.8897], ["O", 0.6003, 0.717, 0.7836], ["In", 0.3936, 0.501, 0.0321], ["O", 0.1941, 0.5872, 0.7099], ["O", 0.67, 0.3847, 0.8018], ["In", 0.8651, 0.6509, 0.0179], ["In", 0.342, 0.9629, 0.5829], ["In", 0.9737, 0.1918, 0.1492], ["O", 0.8578, 0.1833, 0.0109], ["In", 0.7777, 0.0811, 0.7027], ["O", 0.1032, 0.8855, 0.8529], ["O", 0.4231, 0.2597, 0.8896], ["O", 0.2298, 0.8459, 0.0817], ["O", 0.4502, 0.4656, 0.2012], ["O", 0.9035, 0.8129, 0.9853], ["O", 0.7925, 0.6064, 0.3885], ["O", 0.0266, 0.5773, 0.9542], ["O", 0.5827, 0.6961, 0.3173], ["O", 0.2585, 0.4887, 0.5098], ["O", 0.3971, 0.8008, 0.8743], ["O", 0.3824, 0.0099, 0.7475], ["O", 0.748, 0.9129, 0.7812], ["O", 0.0779, 0.2142, 0.2903], ["O", 0.2463, 0.2435, 0.4257], ["In", 0.8958, 0.5847, 0.5351], ["O", 0.6079, 0.9816, 0.3272], ["La", 0.2012, 0.851, 0.2718], ["La", 0.7484, 0.3523, 0.0081], ["La", 0.8524, 0.2203, 0.4576], ["O", 0.0463, 0.2234, 0.543], ["O", 0.2471, 0.0446, 0.2941], ["La", 0.5433, 0.241, 0.7448], ["La", 0.0792, 0.4575, 0.0986], ["O", 0.4355, 0.1971, 0.2932], ["O", 0.1613, 0.1488, 0.8375], ["O", 0.6811, 0.4455, 0.1969], ["O", 0.1952, 0.0509, 0.5821], ["O", 0.5619, 0.4846, 0.9968], ["O", 0.3629, 0.2765, 0.6407], ["O", 0.2464, 0.4421, 0.9833], ["In", 0.1294, 0.0999, 0.4262], ["In", 0.2614, 0.8993, 0.8158], ["O", 0.4773, 0.3933, 0.4183], ["O", 0.6222, 0.1203, 0.8845], ["La", 0.8247, 0.9899, 0.9579], ["O", 0.936, 0.364, 0.8585], ["In", 0.6146, 0.5485, 0.8418], ["O", 0.8044, 0.0299, 0.5299], ["In", 0.557, 0.3315, 0.2659], ["In", 0.6979, 0.1121, 0.2306], ["In", 0.3446, 0.4882, 0.3443], ["In", 0.4, 0.8271, 0.0548], ["O", 0.0228, 0.8043, 0.1988], ["O", 0.6824, 0.2385, 0.3548], ["O", 0.9054, 0.4088, 0.4262], ["O", 0.4716, 0.671, 0.5356], ["In", 0.8987, 0.8896, 0.4946], ["O", 0.6122, 0.2218, 0.1212], ["O", 0.3262, 0.1968, 0.0833], ["In", 0.4109, 0.2407, 0.473], ["In", 0.4272, 0.7482, 0.3772], ["O", 0.4895, 0.9747, 0.0182]]}, "structure_after_r2scan": {"lattice_angstrom": [[11.833, 0.312, 0.136], [0.312, 11.835, -0.126], [0.136, -0.126, 11.827]], "sites_fractional": [["In", 0.3262, 0.4515, 0.6669], ["O", 0.105, 0.25, 0.0568], ["O", 0.9056, 0.5754, 0.1682], ["In", 0.9156, 0.9393, 0.2299], ["O", 0.2775, 0.6677, 0.3418], ["O", 0.7417, 0.9628, 0.1482], ["O", 0.6933, 0.7043, 0.1034], ["In", 0.9365, 0.6853, 0.2995], ["O", 0.9252, 0.7437, 0.602], ["O", 0.6151, 0.0757, 0.6683], ["O", 0.4542, 0.0695, 0.4909], ["O", 0.3385, 0.8876, 0.4215], ["O", 0.8215, 0.8287, 0.3267], ["O", 0.0344, 0.6047, 0.4236], ["La", 0.1579, 0.6812, 0.5687], ["In", 0.652, 0.8303, 0.2262], ["La", 0.0988, 0.3789, 0.4474], ["O", 0.4516, 0.8574, 0.2182], ["In", 0.5682, 0.5886, 0.1441], ["In", 0.0731, 0.8504, 0.0173], ["O", 0.9203, 0.0878, 0.8078], ["In", 0.2641, 0.2659, 0.9211], ["In", 0.6248, 0.9957, 0.5113], ["O", 0.0243, 0.9353, 0.3945], ["La", 0.5479, 0.9416, 0.8146], ["O", 0.2857, 0.8105, 0.6516], ["O", 0.4284, 0.6547, 0.0529], ["O", 0.7343, 0.5883, 0.627], ["O", 0.4469, 0.5354, 0.7828], ["In", 0.0942, 0.4898, 0.8173], ["In", 0.1598, 0.1947, 0.6637], ["O", 0.2067, 0.3463, 0.7485], ["O", 0.8605, 0.1087, 0.286], ["O", 0.197, 0.3955, 0.2602], ["In", 0.6462, 0.6659, 0.4921], ["In", 0.4965, 0.1498, 0.0143], ["O", 0.7763, 0.2494, 0.6519], ["In", 0.4195, 0.0148, 0.3145], ["O", 0.0077, 0.012, 0.1008], ["O", 0.897, 0.3528, 0.1624], ["O", 0.9857, 0.4751, 0.6578], ["In", 0.4152, 0.7047, 0.7254], ["In", 0.8164, 0.4655, 0.2815], ["O", 0.6954, 0.8296, 0.5469], ["O", 0.7896, 0.6348, 0.8536], ["In", 0.7705, 0.749, 0.7175], ["In", 0.8654, 0.3741, 0.7327], ["In", 0.2405, 0.2122, 0.213], ["In", 0.0141, 0.1847, 0.9113], ["O", 0.587, 0.7344, 0.7707], ["In", 0.4062, 0.4865, 0.9807], ["O", 0.2091, 0.5878, 0.7269], ["O", 0.713, 0.3981, 0.8219], ["In", 0.8559, 0.6614, 0.0118], ["In", 0.3373, 0.9673, 0.5774], ["In", 0.9713, 0.1852, 0.1672], ["O", 0.865, 0.1806, 0.0194], ["In", 0.7925, 0.073, 0.702], ["O", 0.0936, 0.8836, 0.852], ["O", 0.4409, 0.3008, 0.9097], ["O", 0.2334, 0.8547, 0.082], ["O", 0.4325, 0.4613, 0.1741], ["O", 0.9023, 0.8236, 0.0076], ["O", 0.7938, 0.6107, 0.3926], ["O", 0.0199, 0.5791, 0.9579], ["O", 0.5829, 0.6845, 0.3178], ["O", 0.2456, 0.4987, 0.511], ["O", 0.3795, 0.8237, 0.8631], ["O", 0.3771, 0.0228, 0.7386], ["O", 0.7576, 0.9138, 0.7837], ["O", 0.0749, 0.2132, 0.309], ["O", 0.2377, 0.233, 0.4986], ["In", 0.8923, 0.5675, 0.5368], ["O", 0.6039, 0.9766, 0.3364], ["La", 0.199, 0.8505, 0.2695], ["La", 0.7382, 0.3373, 0.022], ["La", 0.8347, 0.2231, 0.4598], ["O", 0.0184, 0.216, 0.5513], ["O", 0.2394, 0.0474, 0.2928], ["La", 0.5764, 0.2641, 0.7513], ["La", 0.0703, 0.451, 0.0969], ["O", 0.4121, 0.1962, 0.289], ["O", 0.1741, 0.137, 0.8352], ["O", 0.6677, 0.4433, 0.2027], ["O", 0.1714, 0.0293, 0.5913], ["O", 0.5884, 0.4914, 0.9855], ["O", 0.439, 0.3165, 0.6302], ["O", 0.2352, 0.4421, 0.9659], ["In", 0.115, 0.0884, 0.4332], ["In", 0.2425, 0.935, 0.807], ["O", 0.4531, 0.4044, 0.403], ["O", 0.6375, 0.1311, 0.8956], ["La", 0.8156, 0.9946, 0.9616], ["O", 0.9765, 0.3549, 0.8663], ["In", 0.6309, 0.5655, 0.829], ["O", 0.806, 0.0309, 0.5268], ["In", 0.5383, 0.3338, 0.2601], ["In", 0.6872, 0.106, 0.2458], ["In", 0.323, 0.4951, 0.3253], ["In", 0.4042, 0.8281, 0.0412], ["O", 0.0317, 0.7872, 0.198], ["O", 0.6513, 0.2328, 0.37], ["O", 0.8926, 0.4053, 0.4304], ["O", 0.476, 0.6812, 0.544], ["In", 0.8789, 0.8719, 0.4915], ["O", 0.6104, 0.2183, 0.1287], ["O", 0.3269, 0.1731, 0.061], ["In", 0.4115, 0.2475, 0.4712], ["In", 0.4268, 0.7388, 0.3827], ["O", 0.504, 0.9703, 0.0047]]}, "run_times": ["r²SCAN and HSE06 on the channel's crystal in our DFT code (8 atoms): 8 s on 16 vCPUs (Intel Xeon).", "melt, quench and vibrations of the glass with PET-MAD, 6 runs (110 atoms): 834 to 1,153 s each on 4 vCPUs (Intel Xeon).", "r²SCAN relaxation of the glass in our DFT code, 6 runs (110 atoms): 163 to 472 s each on 16 vCPUs (AMD EPYC, Intel Xeon).", "levels of the glass in our DFT code, once with HSE06 and twice with dielectric-dependent PBE0, 6 runs (110 atoms): 335 to 518 s each on 16 vCPUs (AMD EPYC).", "melt and quench of the insulator on the channel with PET-MAD, 10 runs (280 atoms): 1,301 to 2,198 s each on 16 vCPUs (AMD EPYC).", "r²SCAN relaxation of the stack in our DFT code, 10 runs (376 atoms): 198 to 679 s each on 16 vCPUs (AMD EPYC, Intel Xeon)."]}